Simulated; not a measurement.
{"material": "amorphous Si₉₁Mg₉ oxynitride with 60% N", "nominal_atomic_percent": {"Mg": 3.64, "N": 35.7, "O": 23.8, "Si": 36.85}, "how_its_cells_were_made": "The learned potential PET-MAD-S 1.6 cooled 6 melts of about 101 atoms (starting temperature 3800 to 4200 K) at 84 to 93 K/ps, with its pressure corrected to DFT's, to 45% of their starting temperature, and then to 300 K in a few ps. VASP, in r²SCAN+rVV10 without spin, then relaxed each glass's atoms and volume at 0 K. Springs kept the hot anions from pairing. So fast a quench leaves more disorder than a real glass has, and the composition may really crystallise or unmix.", "cell": "Number 6 of 6. One cell's values scatter about the glass's.", "atoms_in_the_cell": {"Mg": 4, "N": 36, "O": 24, "Si": 37}, "structure": {"method": "A learned potential's quench, last relaxed in r²SCAN+rVV10 by our DFT code.", "cubic_cell_side_angstrom": 10.558, "positions_angstrom": {"Mg": [[0.61, 4.59, 9.32], [1.14, 8.95, 3.56], [1.7, 0.56, 1.36], [6.66, 2.64, 8.26]], "N": [[1.74, 4.79, 1.46], [4.61, 6.19, 8.0], [4.64, 3.6, 1.25], [4.68, 6.58, 5.28], [3.47, 6.19, 2.74], [4.6, 5.74, 0.23], [3.07, 8.54, 4.2], [4.66, 9.79, 9.13], [8.35, 2.98, 6.66], [0.09, 2.13, 5.04], [10.51, 1.43, 7.81], [8.92, 9.19, 3.56], [7.23, 2.65, 3.74], [8.26, 2.34, 9.49], [9.01, 7.83, 9.72], [8.44, 10.3, 8.31], [4.77, 1.69, 8.12], [9.45, 4.42, 2.77], [7.35, 4.13, 1.02], [6.49, 4.44, 9.22], [2.39, 0.01, 8.71], [7.92, 9.59, 1.05], [10.55, 6.51, 7.62], [5.82, 1.76, 5.55], [1.45, 0.57, 3.51], [3.38, 7.85, 9.92], [0.34, 9.15, 8.08], [8.21, 0.58, 5.47], [0.25, 8.1, 5.34], [6.59, 5.2, 3.51], [2.37, 5.32, 6.27], [2.68, 8.09, 7.04], [8.54, 6.74, 4.18], [9.19, 0.92, 2.69], [1.63, 10.46, 6.09], [3.4, 1.22, 0.33]], "O": [[6.25, 4.76, 6.42], [10.03, 0.1, 10.09], [7.55, 6.51, 7.81], [6.06, 1.27, 0.98], [4.45, 1.61, 2.97], [9.12, 5.13, 9.32], [0.36, 9.43, 1.69], [5.18, 9.38, 1.24], [7.74, 6.96, 1.6], [5.81, 7.74, 3.29], [8.25, 8.59, 6.17], [1.91, 4.27, 3.95], [2.66, 2.42, 5.63], [4.13, 10.35, 5.92], [10.08, 3.7, 0.22], [6.32, 7.83, 10.12], [2.31, 5.38, 9.23], [6.26, 10.13, 6.99], [0.66, 2.41, 2.08], [0.35, 3.86, 7.37], [0.58, 6.49, 3.24], [10.29, 5.08, 5.29], [6.59, 0.15, 3.24], [4.41, 4.03, 4.73]], "Si": [[5.79, 1.68, 3.86], [3.61, 6.51, 6.64], [6.45, 10.35, 1.54], [1.62, 1.26, 5.07], [0.21, 3.91, 1.65], [3.87, 0.79, 9.28], [8.38, 3.86, 10.17], [2.92, 9.35, 5.68], [4.24, 7.38, 3.81], [7.66, 4.01, 2.72], [9.59, 9.33, 9.14], [3.65, 6.21, 9.46], [6.22, 5.52, 7.9], [9.81, 5.68, 3.88], [3.16, 9.02, 8.67], [5.14, 0.74, 6.76], [9.18, 8.16, 4.9], [0.69, 7.97, 6.94], [3.58, 4.99, 1.39], [5.6, 5.13, 4.97], [1.91, 5.59, 2.98], [5.8, 4.47, 0.24], [0.64, 5.27, 6.59], [4.92, 8.65, 10.33], [4.55, 1.91, 1.33], [7.53, 2.21, 5.47], [9.41, 9.86, 2.0], [9.24, 1.14, 8.99], [7.82, 10.03, 6.76], [7.73, 8.0, 0.34], [10.01, 2.6, 6.61], [1.06, 0.13, 7.68], [8.22, 0.13, 3.89], [2.87, 3.97, 5.21], [0.05, 1.58, 3.38], [9.0, 6.54, 8.52], [7.14, 6.79, 3.13]]}}, "density": {"method": "The volume that VASP's r²SCAN+rVV10 gave after the learned potential's quench.", "known_error": "It was 4% from the measured density (root mean square) in 45 oxide glasses and dense films.", "g_per_cm3": 2.86}, "thermal_conductivity": {"method": "Calculated by the harmonic theory of Allen and Feldman, in r²SCAN+rVV10 without spin, by our plane-wave PAW DFT code. That relaxed the cell's atoms again at its volume, to 0.003 eV/Å, and found its force constants by perturbation theory, at 500 eV and Γ. They were interpolated to 4×4×4 wavevectors, with the long-ranged forces of the Born charges. A mode's diffusivity sums its couplings to the others by the heat flux, and we gave that sum's delta function a Gaussian's standard deviation of 1.7 meV, which is four spacings of the lower half of the modes. The modes have Bose–Einstein statistics, and the structure is frozen at every temperature. Anharmonicity, the long free paths of sound waves, any electrons' heat and a film's interfaces are left out.", "known_error": "It usually reads low, and it failed its check on films. For about 55 bulk oxide glasses at room temperature, it gave a median 0.8 of the measured value, and 0.65 to 1.1 for eight in ten. About a quarter of those were measured as diffusivities, which we multiplied by our own heat capacities. For 19 oxide and nitride films the median was 0.8 too, but that range was 0.5 to 1.6, and it predicted the changes between one laboratory's films no better than assuming none. In–Zn and In–Ga–Zn oxides read 0.45 to 0.75, and no oxide of Hf or Zr could be checked. Other temperatures are nearly unchecked, and the cold values can be much lower still, as Si₃N₄'s was at 100 K.", "cautions": ["Some of these results are doubtful; see the notes after them."], "at_300_k_w_per_m_k": 1.17, "along_x_y_and_z_at_300_k_w_per_m_k": [1.24, 1.09, 1.17], "by_temperature_w_per_m_k": {"100 K": 0.458, "150 K": 0.717, "200 K": 0.912, "250 K": 1.06, "300 K": 1.17, "400 K": 1.32, "500 K": 1.41, "600 K": 1.47}, "notes_on_the_results": {"cautions": ["In this cell, halving or doubling the Gaussian changes the value at 100 K by 11%."]}}, "dielectric_response": {"method": "Perturbation theory in r²SCAN+rVV10 by our DFT code, on a shifted 2×2×2 mesh, with the ions' part from the harmonic modes at Γ. One soft mode can dominate that part in a cell.", "known_error": "These weren't themselves checked against measurements. In 356 oxide cells both constants were a median 2% above those of a method in VASP, whose static constant erred by about 25% against measured oxides. That one was 1.6 to 1.8 times too high for five of nine films with much La or Zr, and only 0.4 to 0.6 of the four highest measured constants, those of Nb₂O₅, SrTa₂O₆, LaLuO₃ and a bismuth borate.", "electronic_dielectric_constant": 3.36, "static_dielectric_constant": 7.36, "mean_born_charges_e": {"Mg": 2.16, "N": -2.25, "O": -1.91, "Si": 3.19}}, "run_times": ["r²SCAN+rVV10 relaxation, perturbation theory with a field and Allen–Feldman sums in our DFT code (101 atoms): 277 s on 16 vCPUs (AMD EPYC)."]}